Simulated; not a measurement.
{"formula": "Sr3AlP3", "space_group": "Cmce", "property": "point defect", "of": {"defect": "O on P's site", "site": ["P", "8f", 0, 0.2075, 0.4003]}, "method": {"name": "r²SCAN+rVV10 supercell at one k-point, searched from several starting structures in PBEsol, corrected for its size, and set against HSE06's band edges", "program": "VASP 6.6.1, with our DFT code for the band edges and the permittivity, and pydefect 0.10.1 for the correction"}, "notes": ["Charges from +1 to −1 were calculated, in a supercell of 56 atoms whose images lie 9.9 Å apart. There, at one mean-value k-point, away from Γ, VASP relaxed twelve defect structures with PBEsol, and then, with r²SCAN+rVV10, the best at each charge that the defect held. A relaxation stops, often at its first step in the second functional, once it is predicted to gain under 4 meV more in the first or 8 meV in the second, and that gain is counted. One that runs out of steps may have up to 50 meV left. The size correction (after Kumagai and Oba) uses a static permittivity of 14.5 to 16.3 by axis. Of two sites it is on the one that is lowest at a charge of +1, by 0.40 eV in PBEsol. Its other charges were started only there, and on another site its levels may differ.", "The remaining notes are on the crystal's structure and ground state.", "The gap in r²SCAN+rVV10 is typically 20 to 30% too narrow, by our tests."], "caution": "Some of these results are doubtful; see the notes after them.", "values": {"host_band_gap_eV": 1.79, "stable_charges": [1, -1], "further_charges_may_be_stable": true, "transition_levels": [{"charges": "+1/-1", "above_valence_band_eV": 1.73, "below_conduction_band_eV": 0.07}], "formation_energy_with_fermi_level_at_valence_band_top_eV": {"+1": -0.24, "-1": 3.22}, "formation_energy_with_fermi_level_in_mid_gap_eV": 0.66, "growth_for_these_energies": {"favours_the_defect": "most", "chemical_potentials_from_elements_at_0_K_eV": {"O": -5.65, "P": -2.27}, "in_equilibrium_with": ["solid SrAl₄ from the Materials Project", "solid Sr₃Al₄O₉ (structure by analogy)", "solid Sr₄P₂O from the Materials Project"]}}, "structure": {"cell": {"a": 18.642, "b": 6.435, "c": 12.372}, "sites": [["Sr", "8f", 0, 0.1688, 0.1529], ["Sr", "16g", 0.1772, 0.1848, 0.8684], ["Al", "8d", 0.4159, 0, 0], ["P", "8f", 0, 0.2075, 0.4003], ["P", "16g", 0.1576, 0.2004, 0.6189]], "relaxed_in": "r²SCAN+rVV10", "starting_structure": "a calculated one from the Alexandria database"}, "ground_state": {"method": "r²SCAN+rVV10", "program": "our DFT code", "energy_above_hull_meV_per_atom": 0, "magnetic_order": "none"}, "notes_on_the_results": {"notes": ["Aligned by the mean electrostatic potential, HSE06's valence-band top lies 0.29 eV below r²SCAN+rVV10's, and its conduction-band bottom 0.12 eV above r²SCAN+rVV10's, whose gap is 1.39 eV with the supercell's settings. Unless it is said below, a deep level stays put while those edges move, so its depth changes by that edge's shift.", "The level (+1/−1) takes more than one electron at once, but there the charge 0 lies 0.03 eV higher by a hydrogen-like estimate, so near that a negative U isn't shown.", "At a charge of +1, it has 2 Al at 1.85 Å and 2 Sr at 2.84 to 2.97 Å, where P had 2 Al at 2.40 Å and 5 Sr at 3.04 to 3.40 Å (of which 3 Sr are now 3.63 to 3.77 Å away), and lies 0.6 Å off the site. At a charge of −1, it has 1 Al at 1.79 Å and 3 Sr at 2.38 to 2.46 Å, where P had 2 Al at 2.40 Å and 5 Sr at 3.04 to 3.40 Å (of which 2 Sr are now 4.05 to 4.55 Å away and 1 Al is now 3.67 Å away), and lies 1.3 Å off the site, and one Al atom has moved 1.0 Å towards the defect's site.", "O₂ is taken as no richer than at 1000 K and 1 bar, and all else is at 0 K. With the Fermi level less than 0.24 eV above the valence-band top its energy is below zero, so it would form until it had pushed the Fermi level back.", "The level (+1/−1) lies so near the conduction-band bottom that the charge −1 may not be stable. Only the nearest neighbours are listed, so longer bonds may be left out.", "The remaining notes are on the crystal's structure and ground state.", "Learned potentials relaxed some other structures of this formula and put them higher, and DFT didn't calculate them, so one may still be lower."], "on_the_method": {"known_error": "Twenty donors' levels were 0.15 eV from measured ones on average, but the seven deeper than 0.1 eV were 0.4 off and the worst 1.4; formation energies were 0.5 eV off for Schottky and Frenkel pairs, nearly all in halides, and a like calculation of neutral oxygen vacancies was 0.8 eV off."}}, "run_times": {"this_property": ["Our DFT code, r²SCAN single point (28 atoms, 12 k-points): 15 s on 4 vCPUs (AMD EPYC).", "Our DFT code, r²SCAN single point (28 atoms, 48 k-points): 19 s on 16 vCPUs (AMD EPYC).", "Our DFT code, r²SCAN single point with band energies (28 atoms, 12 k-points, bands at 31 k-points): 17 s on 16 vCPUs (AMD EPYC).", "Our DFT code, r²SCAN single point with band energies (28 atoms, 12 k-points, bands at 4 k-points): 19 s on 4 vCPUs (AMD EPYC).", "Our DFT code, HSE06 single point (28 atoms, 12 k-points): 90 s on 32 vCPUs (AMD EPYC).", "Our DFT code, r²SCAN single point with band energies (28 atoms, 45 k-points, bands at 4 k-points): 10 s on 16 vCPUs (AMD EPYC).", "Our DFT code, r²SCAN DFPT Γ-point phonons, permittivity and Born charges with their ground state (28 atoms, 45 k-points, further k-points of its own for the field's response): 3.6 min on 16 vCPUs (AMD EPYC).", "pydefect, finite-size charge corrections, 11 runs: 2 to 4 s each on 4 vCPUs, summing to 31 s.", "Its runs, timed or not, include those on the perfect crystal, and any on an element, but not those behind its hull of competing phases."]}}